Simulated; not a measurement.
{"formula": "MnInBr3", "space_group": "Pnma", "property": "relaxed structure and formation energy", "method": {"name": "r²SCAN+U+rVV10 (U = 1.7 eV on Mn)", "program": "dft", "known_error": "On oxides and halides with a U in our tests, it missed measured formation enthalpies by 0.03 eV per atom and volumes by 2% on average. Its competing phases and elements may have used any of our builds. Put on one zero, their energies agreed within 0.13 meV per atom in nine of ten, but about one magnetic run in fifty ended in another state."}, "notes": ["The hull is built from a list of measured and predicted phases of these elements, in the same method. Most of those were relaxed by a learned potential and then loosely by DFT, which in a few left the potential's cell as it was.", "The energies of the metals with a U, and of O₂, F₂ and Cl₂, each have a shift that is fitted to measured formation enthalpies.", "A label such as Br1 counts that element's sites, in the structure's order.", "The formation energy is relative to Mn's fitted energy, fcc In and solid Br₂.", "Our list of phases has no other structure of this formula, so none was compared.", "In our tests on five chlorides and bromides, the gap in r²SCAN with a U was up to 1.5 eV too narrow.", "r²SCAN+U+rVV10 can choose the wrong magnetic order, or give one to a crystal that really has none."], "structure": {"cell": {"a": 9.398, "b": 3.961, "c": 15.195}, "sites": [["Mn", "4c", 0.1626, 0.25, 0.0559], ["In", "4c", 0.4611, 0.25, 0.8245], ["Br", "4c", 0.0241, 0.25, 0.8967], ["Br", "4c", 0.1706, 0.25, 0.4965], ["Br", "4c", 0.2792, 0.25, 0.2118]], "relaxed_in": "r²SCAN+U+rVV10 (U = 1.7 eV on Mn)", "before_relaxation": {"source": "a calculated one from the Materials Project", "space_group": "Pnma", "cell": {"a": 9.542, "b": 3.977, "c": 15.363}, "sites": [["Mn", "4c", 0.1618, 0.25, 0.055], ["In", "4c", 0.4709, 0.25, 0.8249], ["Br", "4c", 0.0213, 0.25, 0.8986], ["Br", "4c", 0.174, 0.25, 0.4974], ["Br", "4c", 0.2769, 0.25, 0.209]]}}, "values": {"formation_energy_eV_per_atom": -1.054, "energy_above_hull_meV_per_atom": 0, "band_gap_eV": 2.06, "gap_is_direct": false, "least_direct_gap_eV": 2.47, "density_g_per_cm3": 4.81, "volume_Å3_per_atom": 28.28, "magnetic_order": "antiferromagnetic", "kind_of_order_is_decided_in_this_method": true, "net_moment_μB_per_formula_unit": 0.0, "dimensions_of_bonding": 3, "is_polar": false, "nearest_neighbours_Å": {"Mn–Br": 2.61, "In–Br": 3.19}, "neighbours": {"Mn": "6 Br at 2.61 to 2.75 Å [MnBr₆ octahedron, angles 86 to 95°]", "In": "8 Br at 3.19 to 3.51 Å", "Br1": "3 Mn (2 at 2.74 and 1 at 2.75 Å) and 1 In at 3.41 Å", "Br2": "2 Mn at 2.68 Å (95° apart) and 3 In (1 at 3.36 and 2 at 3.51 Å)", "Br3": "1 Mn at 2.61 Å and 4 In (2 at 3.19 and 2 at 3.46 Å)"}, "shortest_distances_of_other_pairs_Å": {"Mn–Mn": 3.96, "In–In": 3.96}, "lowest_mixture_of_other_formulas": [{"formula": "MnBr2", "space_group": "P-3m1", "share_of_atoms": 0.6, "formation_energy_eV_per_atom": -1.259, "structure_is_from": "the Materials Project"}, {"formula": "InBr", "space_group": "Cmcm", "share_of_atoms": 0.4, "formation_energy_eV_per_atom": -0.741, "structure_is_from": "the Materials Project"}], "energy_above_that_mixture_meV_per_atom": -2}, "notes_on_the_results": {"notes": ["DFT reaches this structure both by itself and after a learned potential has taken the relaxation's first steps. No distortion of lower symmetry was looked for, except any that an order of spins or orbitals brings, so the crystal may be unstable against one.", "Through its 6 Br, Mn shares edges with 4 Mn and 5 In, and corners with 3 In. Through its 8 Br, In shares faces with 2 In, edges with 5 Mn and 4 In, and corners with 3 Mn and 4 In.", "Occupations of the d shells' natural orbitals, out of 1 for each spin, with U = 1.7 eV on Mn: Mn, majority 1.00 × 5 and minority 0.10 × 2, 0.03, 0.02 × 2.", "The band gap is indirect, from a point near k = (0.11, 0, 0) to a point near k = (0, 0.49, 0). The least direct gap lies at a point near k = (0, 0.48, 0). Here k is in the reciprocal axes of the conventional cell."]}, "run_times": {"relaxation_and_ground_state": ["r²SCAN+U+rVV10 single point, 6 runs (20 atoms, spin-polarised): from 18 s (24 k-points, light settings) to 27 s (20 k-points, light settings) on 4 vCPUs, summing to 2.3 min.", "r²SCAN+U+rVV10 single point, 7 runs (spin-polarised, light settings): from 7 s (20 atoms, 20 k-points) to 16 s (40 atoms, 10 k-points) on 16 vCPUs (AMD EPYC), summing to 82 s.", "r²SCAN+U+rVV10 single point (40 atoms, 12 k-points, spin-polarised, light settings): 3 s on one H100 GPU.", "r²SCAN+U+rVV10 relaxation, 4 runs (20 atoms, spin-polarised): from 14 s to 35 s (both of those: 72 k-points, 2 steps) on 16 vCPUs (AMD EPYC), summing to 86 s.", "r²SCAN+U+rVV10 relaxation (20 atoms, 72 k-points, spin-polarised, 2 steps): 4 s on one H100 GPU.", "r²SCAN+U+rVV10 single point with band energies, 2 runs (20 atoms, 72 k-points, spin-polarised): 15 s (bands at 9 k-points) and 32 s (bands at 48 k-points) on 16 vCPUs (AMD EPYC).", "r²SCAN+U+rVV10 single point with band energies, 3 runs (20 atoms, 72 k-points, spin-polarised): from 3 s (bands at 12 k-points) to 3 s (bands at 20 k-points) on one H100 GPU, summing to 10 s.", "Together these used 67 vCPU-minutes and 17 s of an H100."]}}